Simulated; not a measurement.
{"formula": "Ca2YAgTe4", "space_group": "P2/m", "property": "orbital make-up of the electronic states", "method": {"name": "r²SCAN+rVV10, with Löwdin's projections of the states", "program": "our DFT code", "known_error": "In our tests on 61 crystals, our DFT code and VASP agreed within 0.05 eV on a centre and 1 point on a share nine times in ten, but another choice of orbitals often changes a share by 10 to 60% of itself, and typically moves a centre by 0.1 eV, or by 0.3 for an early metal's d and 0.7 for a metal's p."}, "notes": ["Our DFT code projects the states on free atoms' orbitals, made orthogonal by Löwdin's method, and our own script averages over energy, so counts and shares are approximate.", "A shell's centre is the mean energy of the middle 80% of its filled states, over all its element's atoms, and its marks are the means around their 10% and 90% points. Its count includes its share of the bonds, so a formally empty shell has one too.", "Energies are from the valence-band top, and states are counted down to −12 eV, or −17 for Y 4d, Te 5s and Te 5p. A shell may have gaps between its marks, so its centre is a mean and needn't be a level. Weight in a distant band can pull a mark far out, and the centre too.", "The shares of the highest filled and the lowest empty state are means over any states that are degenerate with them. Those within 0.3 eV can differ, since a flatter band nearby can outweigh that state.", "The rest of the states lies in shells that aren't named, such as most elements' outer s, or in no orbital, as between the atoms. Most metals' empty p shells aren't projected on, so their neighbours' counts and shares take in part of that weight.", "The empty d shell of Ca is projected on for the shares, and not for the counts.", "The d shells of Ca and Y are wide enough to take in part of the neighbours' states, so their weight in the filled states can be too high.", "These states are calculated without spin–orbit coupling, which would split Te 5p.", "The remaining notes are on the crystal's structure and ground state.", "r²SCAN+rVV10 puts Cu's and Ag's filled d levels too high, so such a compound's gap is typically 0.6 to 1.1 eV too narrow, and can close."], "structure": {"cell": {"a": 7.625, "b": 4.421, "c": 7.646, "beta": 109.69}, "sites": [["Ag", "1a", 0, 0, 0], ["Ca", "1e", 0.5, 0.5, 0], ["Ca", "1g", 0.5, 0, 0.5], ["Y", "1f", 0, 0.5, 0.5], ["Te", "2m", 0.2437, 0, 0.7455], ["Te", "2n", 0.2371, 0.5, 0.2452]], "relaxed_in": "r²SCAN+rVV10", "starting_structure": "a calculated one from the Alexandria database"}, "values": {"filled_shells": {"Ag 4d": {"electrons_per_atom": 9.9, "centre_eV": -3.43, "lower_mark_eV": -4.0, "upper_mark_eV": -2.0}, "Y 4d": {"electrons_per_atom": 1.8, "centre_eV": null, "lower_mark_eV": null, "upper_mark_eV": -1.4}, "Te 5s": {"electrons_per_atom": 1.8, "centre_eV": -10.76, "lower_mark_eV": -11.3, "upper_mark_eV": -9.8}, "Te 5p": {"electrons_per_atom": 5.1, "centre_eV": -2.34, "lower_mark_eV": -3.9, "upper_mark_eV": -0.7}}, "shares_within_0.3_eV_of_the_valence_band_top_percent": {"Te 5p": 75, "Ag 4d": 13, "Ca 3d": 6, "Y 4d": 3, "Te 5s": 1, "the rest": 2}, "shares_within_0.3_eV_of_the_conduction_band_bottom_percent": {"Y 4d": 63, "Ca 3d": 26, "Te 5p": 4, "the rest": 6}, "shares_of_the_highest_filled_state_percent": {"Te 5p": 81, "Ag 4d": 13, "Ca 3d": 5, "the rest": 2}, "shares_of_the_lowest_empty_state_percent": {"Y 4d": 62, "Ca 3d": 30, "Te 5p": 1, "Ag 4d": 1, "the rest": 5}}, "ground_state": {"method": "r²SCAN+rVV10", "program": "our DFT code", "energy_above_hull_meV_per_atom": 62, "magnetic_order": "none"}, "notes_on_the_results": {"notes": ["Part of Y 4d lies far down, among the s bands, which pull its lower mark down to −9.4 eV, and can pull its centre too, which comes out at −3.20 eV, so neither is given as a value."]}, "run_times": {"this_property": ["Our DFT code, r²SCAN+rVV10 single point with density of states, 2 runs (8 atoms, 112 k-points, 832-point k-mesh for the density of states): 23 to 30 s each on 16 vCPUs (AMD EPYC).", "Of these, the runs added for the analysis of the shells (methods run: r²SCAN+rVV10) used 6.1 vCPU-minutes.", "Of these, the runs added for the analysis of the band edges (methods run: r²SCAN+rVV10) used 8.0 vCPU-minutes.", "A calculation may also rest on runs that weren't added for it."]}}